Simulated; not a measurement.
{"formula": "La2Si2O7", "space_group": "C2/m", "property": "Seebeck coefficient against doping and temperature", "of": {"carriers": "holes"}, "method": {"name": "Boltzmann equation at a constant relaxation time, on r²SCAN's bands with spin–orbit coupling", "program": "The DFT code and BoltzTraP2 26.3.1", "known_error": "In our only tests with gaps over 1 eV in r²SCAN, on three oxides and TiCoSb, whose gaps reach 2.2 eV, it fell short of all 14 measured coefficients, typically by a third."}, "notes": ["BoltzTraP2 interpolated the bands from 179 k-points that symmetry leaves distinct, and misses further points near the edges by about 1 meV.", "Each mass is that of one parabolic band with as many holes and the same conductivity or Seebeck coefficient.", "The values without an axis are for grains of all orientations side by side. In so low a symmetry the axes are the conductivity's principal ones, which are found anew at each doping and temperature.", "While one sign of carrier conducts, the coefficient depends on how the relaxation time changes with energy, and not on its length. The second set of values has scattering in proportion to the density of states, which in doped crystals missed measurements by more, nearly always falling short, and sometimes had the wrong sign.", "Doping only moves the Fermi level in the static crystal's bands, which is crude at 10²¹ per cm³. Phonon drag and polarons are left out, and whether the crystal can be so doped or so heated isn't calculated.", "The remaining notes are on the crystal's structure and ground state.", "The gap in r²SCAN is typically 20 to 30% too narrow, by our tests."], "caution": "Some of these results are doubtful; see the notes after them.", "values": {"net_doping_per_cm3": [1e+18, 1e+19, 1e+20, 1e+21], "seebeck_coefficient_microvolt_per_K": {"300 K": [682, 485, 292, 127], "600 K": [789, 591, 394, 204], "900 K": [845, 647, 449, 254]}, "seebeck_coefficient_with_scattering_by_density_of_states_microvolt_per_K": {"300 K": [590, 392, 202, 41], "600 K": [706, 508, 311, 123], "900 K": [774, 576, 378, 185]}, "seebeck_coefficient_by_axis_microvolt_per_K": {"best conducting": {"300 K": [683, 485, 292, 128], "600 K": [785, 586, 389, 198], "900 K": [835, 637, 438, 243]}, "second": {"300 K": [674, 476, 283, 117], "600 K": [790, 592, 395, 208], "900 K": [856, 658, 460, 267]}, "third": {"300 K": [693, 495, 302, 135], "600 K": [801, 603, 406, 216], "900 K": [858, 660, 462, 267]}}, "conductivity_over_relaxation_time_1e18_per_ohm_m_s": {"300 K": [0.01, 0.1, 1.0, 8.1], "600 K": [0.0054, 0.054, 0.54, 4.7], "900 K": [0.0034, 0.034, 0.34, 3.1]}, "conductivity_over_relaxation_time_by_axis_1e18_per_ohm_m_s": {"best conducting": {"300 K": [0.017, 0.17, 1.7, 14], "600 K": [0.0092, 0.092, 0.9, 7.8], "900 K": [0.0056, 0.056, 0.55, 5.1]}, "second": {"300 K": [0.008, 0.08, 0.78, 6.0], "600 K": [0.0041, 0.041, 0.4, 3.5], "900 K": [0.0026, 0.026, 0.26, 2.4]}, "third": {"300 K": [0.0053, 0.053, 0.53, 4.5], "600 K": [0.0031, 0.031, 0.31, 2.7], "900 K": [0.0021, 0.021, 0.21, 1.9]}}, "fermi_level_below_the_valence_band_top_eV": {"300 K": [-0.13, -0.07, -0.01, 0.07], "600 K": [-0.36, -0.24, -0.12, 0.01], "900 K": [-0.61, -0.43, -0.25, -0.06]}, "conductivity_mass_in_electron_masses": {"300 K": [2.8, 2.8, 2.8, 3.5], "600 K": [5.2, 5.2, 5.3, 6.0], "900 K": [8.2, 8.2, 8.3, 9.0]}, "seebeck_mass_in_electron_masses": {"300 K": [4.3, 4.3, 4.4, 4.8], "600 K": [4.9, 4.9, 5.0, 5.0], "900 K": [5.1, 5.1, 5.1, 5.0]}, "highest_power_factor_over_relaxation_time_1e10_W_per_m_K2_s": {"300 K": 14, "600 K": 19, "900 K": 20}, "doping_at_that_power_factor_per_cm3": {"300 K": 7e+20, "600 K": 1e+21, "900 K": 1e+21}, "seebeck_coefficient_at_that_power_factor_microvolt_per_K": {"300 K": 153, "600 K": 204, "900 K": 254}, "gap_of_these_bands_eV": 5.09}, "structure": {"cell": {"a": 7.269, "b": 9.497, "c": 4.771, "beta": 100.81}, "sites": [["La", "4g", 0, 0.3029, 0], ["Si", "4i", 0.2116, 0, 0.4194], ["O", "2c", 0, 0, 0.5], ["O", "4i", 0.3647, 0, 0.7146], ["O", "8j", 0.2344, 0.1415, 0.2347]], "relaxed_in": "r²SCAN", "starting_structure": "a calculated one from the Alexandria database"}, "ground_state": {"method": "r²SCAN", "program": "dft", "energy_above_hull_meV_per_atom": 62, "magnetic_order": "none"}, "notes_on_the_results": {"notes": ["The bands have a gap of 5.09 eV, against a gap of 5.09 eV without spin–orbit coupling. r²SCAN puts empty f bands too low and filled ones too high, so these results would be unreliable if the narrow f bands of La lay near a band edge, which this calculation doesn't tell.", "Within 0.3 eV of their top, the valence bands have maxima at the zone-boundary point k = (0, 0, 0.5) (one valley), at the zone-boundary point k = (0, 1, 0.5) (one valley, 0.02 eV lower), at Γ (one valley, 0.07 eV lower), at a point near k = (0.21, 0.01, 0.17) (2 valleys, 0.17 eV lower) and further off at other points. Here k is in the reciprocal axes of the conventional cell. Valleys with a barrier of under 15 meV between them count as one.", "The highest power factor is sought among the dopings of 10¹⁷ to 10²¹ per cm³ that give the coefficient the carriers' own sign, and leave the Fermi level within 0.5 eV of the gap. At 600 and 900 K it is still rising at one of those limits.", "The remaining notes are on the crystal's structure and ground state.", "The crystal lies 62 meV per atom above another structure of this formula, in space group P4_1."]}, "run_times": {"this_property": ["r²SCAN+SOC single point with band energies, 3 runs (11 atoms, 75 k-points): from 7 s (bands at 5 k-points) to 18 s (bands at 132 k-points) on 16 vCPUs (AMD EPYC), summing to 39 s.", "BoltzTraP2, band interpolation and Boltzmann transport (11 atoms, 19 bands, 179 irreducible k-points): 12 s on 4 vCPUs (Intel Xeon).", "BoltzTraP2, band interpolation and search for valleys (11 atoms, 19 bands, 179 irreducible k-points): 3 s on 4 vCPUs (Intel Xeon).", "Together these used 11 vCPU-minutes."]}}